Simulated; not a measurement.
{"material": "Pm-3m TbMg(111) on P6₃/mmc Ti₂AlC(0001)", "family": "joints between two conductors", "design": {"substrate": "Ti2AlC", "film": "TbMg", "fit": 1}, "method": "One abrupt interface between two stoichiometric slabs in vacuum, at 0 K, with the film strained to the substrate. Indices are on the axes of each space group's standard setting. Each crystal was relaxed beforehand in r²SCAN+rVV10 in VASP. The learned potential PET-MAD ranked its faces and endings, and with D3 chose the arrangement, and but for magnetic metals and some other magnets set the film's thinning and inner displacements and each slab's far face, which DFT holds as they are. r²SCAN+rVV10 in our DFT code (PAW, 480 eV, dipole correction) relaxed up to 6 Å on each side of the interface, and the same atoms of each slab alone, for up to three pairs of endings. The values are those of the pair with the highest work of separation less the cost of its two cuts, which is the potential's less what the bare slabs gain in DFT.", "check_against_measurements": {"summary": "The works were compared with published values for 30 pairs. The 6 pairs of solid elements, whose values rest on estimated surface energies, were 0.27 J/m² off (root mean square), but the 24 of a metal on a carbide, nitride or boride, mostly measured as liquid drops and then raised by 28% (the median by which the solid metals' calculated surface energies exceed their liquids' measured surface tensions), were 1.3 J/m² too high on average, and their differences hardly beat predicting none (1.15 against 1.26 J/m²). The work functions of 41 faces, nearly all of elements, were 0.31 eV off, and 0.11 eV too low on average. Works between other compounds, and the distance, are unchecked. About a fifth of the library was added after this comparison: most of its magnets, ordered alloys and semimetals, every crystal of over 24 atoms, and those with Pr, Nd or a noble gas.", "properties": {"work of separation": {"bar": "missed, with an error in a change of 1.18 J/m², against a bar of 0.45 and 1.44 for predicting no change", "least_change_taken_as_resolved": "1.45 J/m²"}, "contact potential": {"bar": "missed, with an error in a change of 0.41 eV, against a bar of 0.30 and 0.82 for predicting no change", "least_change_taken_as_resolved": "0.45 eV"}}}, "known_limit": "Where our DFT code holds a lanthanide's 4f shell in the core, it uses pslibrary's PAW files with an added f projector. That projector was set by agreement with VASP, so a repeat in VASP isn't wholly independent.", "warnings": ["The 4f electrons of Tb are held in the core, as for a trivalent atom, by pslibrary's PAW files with an added f projector that was set by agreement with VASP.", "Nothing tests how far the two crystals would react in time, or whether this interface could be grown. Other faces, endings or oxygen contents can give very different values."], "substrate": {"formula": "Ti2AlC", "space_group": "P6_3/mmc", "lattice_lengths_A": [3.052, 3.052, 13.682], "face": "(0001)", "cells_in_the_ending": 1, "outer_planes_before_relaxing": "Al, Ti at 2.3 Å", "on_the_relaxed_bare_face": "each element's outermost atom lies at a depth of 0.0 Å for Al, 2.2 Å for Ti and 3.4 Å for C", "bare_work_function_eV": 4.27}, "film": {"formula": "TbMg", "space_group": "Pm-3m", "lattice_lengths_A": [3.788, 3.788, 3.788], "face": "(111)", "cells_in_the_ending": 1, "outer_planes_before_relaxing": "Tb, Mg at 1.1 Å, Tb at 2.2 Å", "on_the_relaxed_bare_face": "each element's outermost atom lies at a depth of 0.0 Å for Tb and 1.0 Å for Mg", "note": "The lattice lengths are the unstrained crystal's, and the bare levels the strained film's.", "bare_work_function_eV": 2.7}, "fit": "1 cell of TbMg(111) on 3 of Ti₂AlC(0001), with [1-10] along [1-100], in 24.2 Å² and 36 atoms; the film is strained by −1.3% and −1.3% in the plane and +0.5% along its normal", "values": {"work_of_separation_J_per_m2": 2.84, "shortest_distance_across_A": 2.87, "contact_potential_eV": -1.56}, "standard_errors": {}, "definitions": {"work_of_separation_J_per_m2": "The energy to part the interface into two relaxed slabs, with the film still strained.", "shortest_distance_across_A": "The shortest distance between an atom of the substrate and one of the film.", "contact_potential_eV": "The film's work function less the substrate's, on the bare faces that join."}, "search": ["the learned potential PET-MAD, with D3's dispersion, relaxed 32 placings of 4 pairs of endings, and has a work of separation of 2.98 J/m² for this one", "Ti₂AlC ends, before relaxing and in one cell of its face, in Al, Ti at 2.3 Å", "TbMg ends, before relaxing and in one cell of its face, in Tb, Mg at 1.1 Å, Tb at 2.2 Å", "the potential has no spin, and was given Y in place of Tb"], "other_endings": ["in the same DFT with Ti₂AlC ending in Ti, C at 1.1 Å, Ti at 2.3 Å, which ranks 0.25 J/m² behind: contact potential −2.11 eV and work of separation 2.57 J/m², with a bare work function of 4.82 eV for Ti₂AlC and Tb–Ti nearest across (its joined cell's furthest atom, of Tb, moved 0.58 Å)", "in the same DFT with Ti₂AlC ending in Ti, C at 1.1 Å, Ti at 2.3 Å and TbMg ending in Mg, Tb at 1.1 Å, Mg at 2.2 Å, which ranks 0.25 J/m² behind: contact potential −1.21 eV and work of separation 2.56 J/m², with a bare work function of 4.82 eV for Ti₂AlC, a bare work function of 3.61 eV for TbMg and Mg–Ti nearest across (its joined cell's furthest atom, of Mg, moved 0.33 Å)"], "bonding": "shortest distance across 2.87 Å (Mg–Al, the film's atom first); contacts within 1.17 times their covalent radii and 0.7 Å of both atoms' shortest: Mg–Al 12.4 per nm² at 2.87–2.88 Å, Tb–Al 37.2 per nm² at 3.03–3.48 Å, Tb–Ti 4.1 per nm² at 3.66 Å", "structure": {"cell_A": [[0.0, 5.286, 0.0], [-4.578, -2.643, 0.0], [0.0, 0.0, 38.4]], "symbols": "Ti C Ti Al Ti C Ti Al Ti C Ti Al Ti C Ti Al Ti C Ti Al Ti C Ti Al Mg Tb Mg Tb Mg Tb Mg Tb Mg Tb Mg Tb", "substrate_atoms": 24, "positions_from_the_learned_potential_A": [[-3.05, 1.76, 6.99], [-3.05, -0.0, 8.14], [-1.52, 0.88, 9.29], [-3.05, 1.76, 11.55], [-1.54, 0.88, 13.81], [-3.06, 0.02, 14.95], [-3.05, 1.76, 16.27], [-0.8, 0.43, 18.34], [-4.58, -0.88, 6.99], [-4.58, 2.64, 8.14], [-3.05, 3.52, 9.29], [-4.58, -0.88, 11.55], [-3.05, 3.51, 13.81], [-4.56, 2.63, 14.95], [-0.01, 1.76, 16.02], [-3.05, -0.91, 18.34], [-1.53, 4.4, 6.99], [-1.52, 2.64, 8.14], [-4.58, 0.88, 9.29], [-1.53, 4.41, 11.55], [-4.57, 0.88, 13.81], [-1.54, 2.63, 14.95], [-1.53, 4.4, 16.01], [-0.77, 3.1, 18.34], [-1.55, -0.88, 31.41], [-0.02, 1.76, 30.36], [-3.07, 1.76, 29.56], [-1.55, -0.88, 28.34], [-0.02, 1.76, 27.17], [-3.07, 1.76, 26.14], [-1.55, -0.88, 25.04], [-0.02, 1.76, 23.92], [-3.07, 1.75, 22.94], [-1.54, 4.39, 21.52], [-0.01, 1.75, 20.77], [-3.07, 1.75, 19.87]], "relaxed_positions_A": [[-3.05, 1.76, 6.99], [-3.05, -0.0, 8.14], [-1.52, 0.88, 9.29], [-3.05, 1.76, 11.55], [-1.54, 0.88, 13.82], [-3.05, 0.01, 14.96], [-3.05, 1.76, 16.22], [-0.79, 0.44, 18.37], [-4.58, -0.88, 6.99], [-4.58, 2.64, 8.14], [-3.05, 3.52, 9.29], [-4.58, -0.88, 11.55], [-3.05, 3.51, 13.82], [-4.56, 2.63, 14.96], [0.0, 1.76, 16.05], [-3.04, -0.91, 18.36], [-1.53, 4.4, 6.99], [-1.52, 2.64, 8.14], [-4.58, 0.88, 9.29], [-1.53, 4.41, 11.55], [-4.57, 0.89, 13.82], [-1.54, 2.63, 14.96], [-1.52, 4.4, 16.05], [-0.75, 3.1, 18.36], [-1.54, -0.9, 31.45], [-0.01, 1.75, 30.41], [-3.06, 1.75, 29.6], [-1.54, -0.89, 28.38], [-0.01, 1.75, 27.21], [-3.06, 1.75, 26.18], [-1.54, -0.9, 25.08], [-0.0, 1.76, 23.93], [-3.06, 1.75, 22.98], [-1.53, 4.41, 21.49], [-0.0, 1.76, 20.8], [-3.05, 1.76, 19.88]], "largest_force_eV_per_A": 0.042}, "run_times": ["structure search with the learned potential PET-MAD and D3 (36 atoms): 112 s on 16 vCPUs (AMD EPYC).", "r²SCAN+rVV10 relaxation of a slab in our DFT code, 7 runs (12 to 36 atoms): 16 to 175 s each on 16 vCPUs (AMD EPYC, Intel Xeon).", "r²SCAN+rVV10 single point of a slab in our DFT code, 7 runs (12 to 36 atoms): 19 to 103 s each on 16 vCPUs (AMD EPYC)."]}